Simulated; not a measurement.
{"series": "Ions by the loss of I from MMeI3, in the gas", "what_changes": "the central atom, M", "about": "These values are gathered from the members' own records, and the series may have further members that aren't given here. A pair of members is compared in the methods that have both. The methods disagree on it if two put it in opposite orders, each by more than any stated margin, and it's otherwise too close to tell if one is within that margin. Signs are counted likewise. A percentage is null where the mean size is within the margin. Agreement between methods doesn't show that they're right.", "quantities": [{"quantity": "the threshold at 0 K of dissociative attachment, with the electron on what is lost, in eV", "methods_and_checks": ["A threshold is the least energy that an electron has to bring for the parts at rest, with no barrier or resonance calculated, and a negative one means that the step gives out energy. Single points in PySCF, in a triple-zeta basis with diffuse functions (quadruple zeta for CCSD(T)), on ωB97X-D3(BJ) structures, with a shared spin–orbit shift and, unless the value is vertical, zero-point energy. A member may never have been made. Each ion has the lowest form that any start reached. Other isomers weren't searched for, and may lie lower. Thresholds of attachment aren't checked against measurements."], "members": [{"member": "e⁻ + SiMeI3 → SiMeI2 + I⁻", "ωB97M-V": 0.11, "PBE0-D3(BJ)": 0.05, "r²SCAN-D4": -0.08, "B2GP-PLYP-D3(BJ)": 0.13, "CCSD(T)": 0.05}, {"member": "e⁻ + GeMeI3 → GeMeI2 + I⁻", "ωB97M-V": -0.41, "PBE0-D3(BJ)": -0.36, "r²SCAN-D4": -0.49, "B2GP-PLYP-D3(BJ)": -0.26, "CCSD(T)": -0.36}, {"member": "e⁻ + SnMeI3 → SnMeI2 + I⁻", "ωB97M-V": -0.46, "PBE0-D3(BJ)": -0.43, "r²SCAN-D4": -0.56, "B2GP-PLYP-D3(BJ)": -0.34, "CCSD(T)": -0.42}], "agreement": {"margin": 0.05, "all methods": {"on_each_member's_sign": {"agree": 2, "disagree": 1}, "on_each_pair's_order": {"agree": 2, "disagree": 0, "too_close_to_tell": 1}}, "PBE0-D3(BJ) against ωB97M-V": {"on_each_member's_sign": {"agree": 2, "disagree": 0, "too_close_to_tell": 1}, "on_each_pair's_order": {"agree": 2, "disagree": 0, "too_close_to_tell": 1}, "mean_difference": 0.00667, "mean_absolute_difference_as_percent_of_the_mean_size": 14.3, "mean_absolute_difference_in_changes_between_members_as_percent_of_their_mean_size": 19.3}, "r²SCAN-D4 against ωB97M-V": {"on_each_member's_sign": {"agree": 2, "disagree": 1}, "on_each_pair's_order": {"agree": 2, "disagree": 0, "too_close_to_tell": 1}, "mean_difference": -0.123, "mean_absolute_difference_as_percent_of_the_mean_size": 37.8, "mean_absolute_difference_in_changes_between_members_as_percent_of_their_mean_size": 19.3}, "B2GP-PLYP-D3(BJ) against ωB97M-V": {"on_each_member's_sign": {"agree": 3, "disagree": 0}, "on_each_pair's_order": {"agree": 2, "disagree": 0, "too_close_to_tell": 1}, "mean_difference": 0.0967, "mean_absolute_difference_as_percent_of_the_mean_size": 29.6, "mean_absolute_difference_in_changes_between_members_as_percent_of_their_mean_size": 22.8}, "CCSD(T) against ωB97M-V": {"on_each_member's_sign": {"agree": 2, "disagree": 0, "too_close_to_tell": 1}, "on_each_pair's_order": {"agree": 2, "disagree": 0, "too_close_to_tell": 1}, "mean_difference": 0.01, "mean_absolute_difference_as_percent_of_the_mean_size": 15.3, "mean_absolute_difference_in_changes_between_members_as_percent_of_their_mean_size": 19.3}}}, {"quantity": "the threshold at 0 K of dissociative ionisation, in eV", "methods_and_checks": ["A threshold is the least energy that an electron has to bring for the parts at rest, with no barrier or resonance calculated, and a negative one means that the step gives out energy. Single points in PySCF, in a triple-zeta basis with diffuse functions (quadruple zeta for CCSD(T)), on ωB97X-D3(BJ) structures, with a shared spin–orbit shift and, unless the value is vertical, zero-point energy. A member may never have been made. Each ion has the lowest form that any start reached. Other isomers weren't searched for, and may lie lower. The check that follows covers only the members that are marked as within it. On 16 measured thresholds of dissociative ionisation (of halomethanes, three hydrides and three carbonyls), ωB97M-V is off by a mean of 0.25 eV (2.1%), which passes the limit of 3% that was set beforehand, as do its trends."], "members": [{"member": "e⁻ + SiMeI3 → SiMeI2⁺ + I + 2 e⁻", "ωB97M-V": 9.94, "PBE0-D3(BJ)": 10.03, "r²SCAN-D4": 9.96, "B2GP-PLYP-D3(BJ)": 9.94, "CCSD(T)": 9.94}, {"member": "e⁻ + GeMeI3 → GeMeI2⁺ + I + 2 e⁻", "ωB97M-V": 9.75, "PBE0-D3(BJ)": 9.82, "r²SCAN-D4": 9.78, "B2GP-PLYP-D3(BJ)": 9.78, "CCSD(T)": 9.76}, {"member": "e⁻ + SnMeI3 → SnMeI2⁺ + I + 2 e⁻", "ωB97M-V": 9.76, "PBE0-D3(BJ)": 9.8, "r²SCAN-D4": 9.78, "B2GP-PLYP-D3(BJ)": 9.79, "CCSD(T)": 9.75}], "agreement": {"margin": 0.05, "all methods": {"on_each_member's_sign": {"agree": 3, "disagree": 0}, "on_each_pair's_order": {"agree": 2, "disagree": 0, "too_close_to_tell": 1}}, "PBE0-D3(BJ) against ωB97M-V": {"on_each_member's_sign": {"agree": 3, "disagree": 0}, "on_each_pair's_order": {"agree": 2, "disagree": 0, "too_close_to_tell": 1}, "mean_difference": 0.0667, "mean_absolute_difference_as_percent_of_the_mean_size": 0.7, "mean_absolute_difference_in_changes_between_members_as_percent_of_their_mean_size": 26.3}, "r²SCAN-D4 against ωB97M-V": {"on_each_member's_sign": {"agree": 3, "disagree": 0}, "on_each_pair's_order": {"agree": 2, "disagree": 0, "too_close_to_tell": 1}, "mean_difference": 0.0233, "mean_absolute_difference_as_percent_of_the_mean_size": 0.2, "mean_absolute_difference_in_changes_between_members_as_percent_of_their_mean_size": 5.3}, "B2GP-PLYP-D3(BJ) against ωB97M-V": {"on_each_member's_sign": {"agree": 3, "disagree": 0}, "on_each_pair's_order": {"agree": 2, "disagree": 0, "too_close_to_tell": 1}, "mean_difference": 0.02, "mean_absolute_difference_as_percent_of_the_mean_size": 0.2, "mean_absolute_difference_in_changes_between_members_as_percent_of_their_mean_size": 15.8}, "CCSD(T) against ωB97M-V": {"on_each_member's_sign": {"agree": 3, "disagree": 0}, "on_each_pair's_order": {"agree": 2, "disagree": 0, "too_close_to_tell": 1}, "mean_difference": 0.0, "mean_absolute_difference_as_percent_of_the_mean_size": 0.1, "mean_absolute_difference_in_changes_between_members_as_percent_of_their_mean_size": 10.5}}}, {"quantity": "the threshold at 0 K of dissociative attachment, with the electron on what remains, in eV", "methods_and_checks": ["A threshold is the least energy that an electron has to bring for the parts at rest, with no barrier or resonance calculated, and a negative one means that the step gives out energy. Single points in PySCF, in a triple-zeta basis with diffuse functions (quadruple zeta for CCSD(T)), on ωB97X-D3(BJ) structures, with a shared spin–orbit shift and, unless the value is vertical, zero-point energy. A member may never have been made. Each ion has the lowest form that any start reached. Other isomers weren't searched for, and may lie lower. Thresholds of attachment aren't checked against measurements."], "members": [{"member": "e⁻ + SiMeI3 → SiMeI2⁻ + I", "ωB97M-V": 0.33, "PBE0-D3(BJ)": 0.55, "r²SCAN-D4": 0.53, "B2GP-PLYP-D3(BJ)": 0.52, "CCSD(T)": 0.35}, {"member": "e⁻ + GeMeI3 → GeMeI2⁻ + I", "ωB97M-V": -0.61, "PBE0-D3(BJ)": -0.36, "r²SCAN-D4": -0.43, "B2GP-PLYP-D3(BJ)": -0.36, "CCSD(T)": -0.52}, {"member": "e⁻ + SnMeI3 → SnMeI2⁻ + I", "ωB97M-V": -0.77, "PBE0-D3(BJ)": -0.58, "r²SCAN-D4": -0.65, "B2GP-PLYP-D3(BJ)": -0.63, "CCSD(T)": -0.74}], "agreement": {"margin": 0.05, "all methods": {"on_each_member's_sign": {"agree": 3, "disagree": 0}, "on_each_pair's_order": {"agree": 3, "disagree": 0}}, "PBE0-D3(BJ) against ωB97M-V": {"on_each_member's_sign": {"agree": 3, "disagree": 0}, "on_each_pair's_order": {"agree": 3, "disagree": 0}, "mean_difference": 0.22, "mean_absolute_difference_as_percent_of_the_mean_size": 38.6, "mean_absolute_difference_in_changes_between_members_as_percent_of_their_mean_size": 5.5}, "r²SCAN-D4 against ωB97M-V": {"on_each_member's_sign": {"agree": 3, "disagree": 0}, "on_each_pair's_order": {"agree": 3, "disagree": 0}, "mean_difference": 0.167, "mean_absolute_difference_as_percent_of_the_mean_size": 29.2, "mean_absolute_difference_in_changes_between_members_as_percent_of_their_mean_size": 7.3}, "B2GP-PLYP-D3(BJ) against ωB97M-V": {"on_each_member's_sign": {"agree": 3, "disagree": 0}, "on_each_pair's_order": {"agree": 3, "disagree": 0}, "mean_difference": 0.193, "mean_absolute_difference_as_percent_of_the_mean_size": 33.9, "mean_absolute_difference_in_changes_between_members_as_percent_of_their_mean_size": 10.0}, "CCSD(T) against ωB97M-V": {"on_each_member's_sign": {"agree": 3, "disagree": 0}, "on_each_pair's_order": {"agree": 3, "disagree": 0}, "mean_difference": 0.0467, "mean_absolute_difference_as_percent_of_the_mean_size": 8.2, "mean_absolute_difference_in_changes_between_members_as_percent_of_their_mean_size": 6.4}}}]}